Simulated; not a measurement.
{"reaction": "W(NEt2)6 + NH3 → W(NH2)(NEt2)5 + HNEt2", "what": "Exchange of NEt2 in hexakis(diethylamido)tungsten with NH3, in the gas", "ligands": {"NEt2": "diethylamido", "NH2": "amido"}, "about": "Each species is calculated as one uncharged molecule in vacuum, in its lowest form found, whatever its form in a real solid, liquid or vapour. Molecules are chosen to fill series, and some have never been made.", "series": ["Exchange of X in WX6 with NH3, in the gas"], "method": {"program": "The DFT code, in Gaussian basis sets, with all electrons and scalar relativity (X2C).", "structures": "Shapes, conformers and spins were searched with the learned potential OrbMol-v2. The lowest few of each spin were then relaxed in PBE0-D3(BJ), which also gave the harmonic vibrations. That used x2c-TZVPPall on C and H, and the energies' basis on other atoms.", "energies": "Single points on those structures, each with a search for lower electronic states, in x2c-TZVPPall (quadruple zeta from K on) with added diffuse functions, and with no counterpoise correction. Open shells are unrestricted, and so is a singlet where that lowers it. Each species has the spin that is lowest in ωB97M-V, which is the main method. ωB97M(2) is a double hybrid.", "thermal_terms": "An ideal gas at 1 bar, of rigid rotors with PBE0-D3(BJ)'s unscaled harmonic vibrations. The entropy of modes under about 100 cm⁻¹ is damped by Grimme's formula. Only one conformer counts, so entropies and free energies of floppy molecules are rough. All the methods share these terms, and the spin–orbit shift.", "charges_and_bond_orders": "Intrinsic charges and spin populations come from the DFT code's own form of intrinsic atomic orbitals, and bond orders are Wiberg–Mayer indices in similar orbitals.", "spin_orbit_coupling": "Its shift is that of self-consistent two-component PBE0, in a triple-zeta basis with spin–orbit core potentials on heavy atoms. A light degenerate radical has its first-order lowering instead, and a free F, Cl or Br atom has its hydride's shift plus that lowering (an atom's from the DFT code's built-in PBE atom)."}, "check_against_measurements": "This reaction counts as unchecked, as the check had too few cases like it. On 30 measured exchange enthalpies (nearly all the mean, per ligand, of replacing all of a centre's halides, methyls or hydrides with HF or water), ωB97M-V is off by a mean of 5 kJ/mol (11%), and passes the marks that were set beforehand.", "check_of_the_search": "Of 139 random reactions that were searched again, with 2.5 times the effort and other random starts, 0 of 263 species and 2 of 32 saddles came out over 4 kJ/mol lower. The largest fall in a barrier was 41 kJ/mol (13%). The reaction enthalpies moved by a mean of 0.1 kJ/mol (0.04%). That leaves out 1 whose repeat hadn't ended.", "products_less_reactants": {"enthalpy_at_298_K_kJ_per_mol": {"ωB97M-V": -24.1, "PBE0-D3(BJ)": -22.3, "r²SCAN-D4": -26.2, "ωB97M(2)": -13.2}, "agreement": "The 4 values agree on its sign. They span 13 kJ/mol, or 54% of ωB97M-V's.", "its_parts_kJ_per_mol": {"ωB97M-V electronic energy": -21.7, "spin–orbit shift": 0.1, "PBE0-D3(BJ) zero-point energy": 0.3, "heating to 298 K": -2.8}, "PBE0-D3(BJ)_entropy_at_298_K_J_per_mol_K": 66, "ωB97M-V_Gibbs_energy_at_1_bar_kJ_per_mol": {"298 K": -44, "500 K": -57, "700 K": -71}, "D3(BJ)_dispersion's_part_of_PBE0's_value_kJ_per_mol": 40.0}, "barrier": {"path": "One step, in the reactant's spin, in which one molecule of the co-reactant binds to the centre, and passes a hydrogen to the leaving ligand's donor atom. No other mechanism was searched, and one may be faster. Any complex of the two reactants isn't calculated here. Where a Lewis acid meets a base such as NH3 or H2O, the barrier from their complex can be higher by 100 kJ/mol or more.", "search": "It's the lowest found in 48 tries with the learned potential OrbMol-v2, refined in PBE0-D3(BJ). Only the potential's own saddle, which lies close by, was followed downhill to both sides.", "check_against_measurements": "This kind of step is unchecked, as the check had no such case. A check on 9 measured activation energies (of β-hydride elimination from alkyls of B, Al and Ga, and of the decay of SiH4, Si2H6 and GeH4) missed its marks, as only 5 gave a saddle in PBE0. With ωB97M-V added for such saddles, 9 of the same cases give one, and ωB97M-V is off by a mean of 10 kJ/mol (6.3%), and most on Si2H6, whose saddle lies under its products. Its changes between like molecules are 83% off, and too few are clear for a verdict.", "from_the_separate_reactants_to_the_saddle_without_tunnelling": {"enthalpy_at_298_K_kJ_per_mol": {"ωB97M-V": 277.9, "PBE0-D3(BJ)": 282.7, "r²SCAN-D4": 272.7, "ωB97M(2)": 283.2}, "agreement": "The 4 values agree on its sign. They span 10 kJ/mol, or 4% of ωB97M-V's.", "its_parts_kJ_per_mol": {"ωB97M-V electronic energy": 272.8, "spin–orbit shift": -0.1, "PBE0-D3(BJ) zero-point energy": 13.3, "heating to 298 K": -8.1}, "PBE0-D3(BJ)_entropy_at_298_K_J_per_mol_K": -178, "ωB97M-V_Gibbs_energy_at_1_bar_kJ_per_mol": {"298 K": 331, "500 K": 365, "700 K": 398}, "D3(BJ)_dispersion's_part_of_PBE0's_value_kJ_per_mol": -21.1}, "saddle_in_PBE0-D3(BJ)": {"imaginary_wavenumber_cm⁻¹": 151, "breaking": [{"bond": "N–H", "length_Å": 1.017, "order": 0.8}, {"bond": "W–N", "length_Å": 2.627, "order": 0.41}], "forming": [{"bond": "N–H", "length_Å": 1.856, "order": 0.06}, {"bond": "W–N", "length_Å": 2.318, "order": 0.41}], "moving_hydrogen's_intrinsic_charge_e": 0.31, "centre's_intrinsic_charge_e": 1.64, "atoms_Å": "W 0.000 0.000 0.000; C 0.963 -4.088 0.983; C 0.206 -3.131 0.073; N -0.210 -1.882 0.687; C -1.023 -2.165 1.868; C -2.324 -2.901 1.594; H 1.417 -4.877 0.381; H 0.318 -4.571 1.719; H 1.764 -3.580 1.524; H -0.679 -3.660 -0.304; H 0.789 -2.860 -0.796; H -0.437 -2.757 2.582; H -1.250 -1.233 2.363; H -2.882 -2.996 2.528; H -2.946 -2.348 0.891; H -2.169 -3.905 1.199; C -2.158 0.894 -3.629; C -0.866 0.327 -3.034; N -0.910 -0.417 -1.780; C -1.760 -1.588 -1.942; C -1.258 -2.599 -2.966; H -2.953 0.152 -3.713; H -2.547 1.750 -3.077; H -1.934 1.237 -4.642; H -0.164 1.143 -2.914; H -0.446 -0.328 -3.803; H -1.857 -2.074 -0.978; H -2.777 -1.292 -2.228; H -1.843 -3.518 -2.885; H -0.210 -2.839 -2.791; H -1.357 -2.241 -3.992; C 1.853 2.803 -2.744; C 1.826 2.146 -1.368; N 0.524 1.792 -0.813; C -0.438 2.874 -1.001; C -0.020 4.231 -0.445; H 1.320 3.752 -2.787; H 1.445 2.149 -3.514; H 2.894 3.000 -3.007; H 2.408 1.233 -1.453; H 2.359 2.810 -0.669; H -1.370 2.584 -0.529; H -0.663 2.999 -2.068; H -0.811 4.955 -0.653; H 0.129 4.198 0.632; H 0.897 4.611 -0.896; C 1.288 2.839 2.569; C 0.009 2.024 2.386; N 0.198 0.639 2.021; C 0.892 -0.100 3.054; C 0.209 -0.134 4.418; H 1.948 2.408 3.323; H 1.844 2.936 1.633; H 1.042 3.851 2.899; H -0.574 2.120 3.315; H -0.593 2.496 1.615; H 1.025 -1.127 2.713; H 1.911 0.289 3.230; H 0.159 0.854 4.879; H -0.807 -0.526 4.354; H 0.774 -0.779 5.094; C -3.257 1.988 2.128; C -2.532 0.676 1.838; N -1.927 0.544 0.508; C -3.007 0.828 -0.438; C -4.273 -0.012 -0.315; H -4.204 2.081 1.594; H -3.481 2.036 3.196; H -2.646 2.857 1.881; H -1.764 0.534 2.583; H -3.257 -0.137 1.965; H -3.302 1.881 -0.338; H -2.618 0.716 -1.432; H -4.917 0.209 -1.169; H -4.053 -1.078 -0.335; H -4.848 0.199 0.588; C 3.052 -3.371 -1.705; C 2.896 -2.048 -0.950; N 1.888 -1.123 -1.440; C 2.032 -0.908 -2.857; C 3.428 -0.489 -3.330; H 3.771 -4.012 -1.189; H 2.110 -3.916 -1.784; H 3.419 -3.216 -2.720; H 3.911 -1.598 -0.925; H 2.675 -2.288 0.093; H 1.357 -0.113 -3.147; H 1.733 -1.782 -3.467; H 3.775 0.406 -2.808; H 4.179 -1.265 -3.176; H 3.405 -0.264 -4.400; N 2.215 0.195 0.654; H 2.715 -0.009 -0.208; H 2.450 -0.489 1.357; H 2.386 1.115 1.031"}}, "rates": {"method": "Transition-state theory for this one path, with no tunnelling or recrossing, for a free precursor molecule in 100 Pa of the co-reactant. It's capped where the step or its reverse would outrun the collisions of hard spheres 5 Å across. Where the two bind by over about 90 kJ/mol, most of the precursor can be held as their complex, and reacts more slowly than this. It's the forward rate alone, in the high-pressure limit, so a small molecule at a reactor's pressure can be far slower, and a surface far faster. The rates aren't checked against measurements, and an error of 10 kJ/mol changes one 8-fold at 300 °C. The methods share their entropies, whose error can be tenfold too, and isn't in the spread.", "200 °C": {"log10_of_the_rate_per_s": {"ωB97M-V": -29.8, "PBE0-D3(BJ)": -30.3, "r²SCAN-D4": -29.2, "ωB97M(2)": -30.4}, "spread_across_methods_in_powers_of_ten": 1.2, "in_ωB97M-V": {"set_by": "the saddle", "ΔH_kJ_per_mol": 277, "log10_of_the_prefactor_of_exp(−ΔH/RT)_per_s": 0.8}}, "300 °C": {"log10_of_the_rate_per_s": {"ωB97M-V": -24.3, "PBE0-D3(BJ)": -24.7, "r²SCAN-D4": -23.8, "ωB97M(2)": -24.8}, "spread_across_methods_in_powers_of_ten": 1.0, "in_ωB97M-V": {"set_by": "the saddle", "ΔH_kJ_per_mol": 278, "log10_of_the_prefactor_of_exp(−ΔH/RT)_per_s": 1.0}}, "400 °C": {"log10_of_the_rate_per_s": {"ωB97M-V": -20.4, "PBE0-D3(BJ)": -20.7, "r²SCAN-D4": -20.0, "ωB97M(2)": -20.8}, "spread_across_methods_in_powers_of_ten": 0.8, "in_ωB97M-V": {"set_by": "the saddle", "ΔH_kJ_per_mol": 278, "log10_of_the_prefactor_of_exp(−ΔH/RT)_per_s": 1.2}}}, "species": [{"species": "W(NEt2)6", "name": "hexakis(diethylamido)tungsten", "formula": "C24H60N6W", "spin": "singlet", "starts_relaxed": {"by the learned potential": 80, "by DFT, until clearly higher": 2}, "in_PBE0-D3(BJ)": {"bonds_to_the_centre": [{"ligand": "NEt2", "count": 4, "distances_Å": {"W–N": 2.047}, "bond_order": 0.85, "relaxed_force_constant_N_per_m": 245, "ligand's_intrinsic_charge_e": -0.27}, {"ligand": "NEt2", "count": 2, "distances_Å": {"W–N": 2.031}, "bond_order": 0.88, "relaxed_force_constant_N_per_m": 269, "ligand's_intrinsic_charge_e": -0.26}], "angles_degrees": {"N–W–N": [90, 180]}, "centre's_charge_e": {"intrinsic": 1.62, "Bader": 2.73}, "dipole_moment_D": 0.0, "highest_filled_level_eV": -5.31, "orbital_gap_eV": 4.18, "zero_point_energy_kJ_per_mol": 2210.5, "entropy_at_298_K_J_per_mol_K": 964, "strongest_harmonic_infrared_bands_[cm⁻¹,km/mol]": [[892, 416], [1044, 504], [1379, 264], [2997, 398], [3055, 447]], "atoms_Å": "W 0.000 0.000 0.000; C 0.712 -4.000 1.414; C 0.220 -3.095 0.289; N -0.463 -1.872 0.687; C -1.522 -2.167 1.642; C -2.509 -3.262 1.251; H 1.269 -4.834 0.981; H -0.099 -4.422 2.008; H 1.382 -3.478 2.097; H -0.440 -3.694 -0.356; H 1.070 -2.819 -0.325; H -1.078 -2.448 2.609; H -2.076 -1.254 1.820; H -3.288 -3.327 2.014; H -2.999 -3.053 0.300; H -2.046 -4.246 1.172; C -1.701 0.803 -3.798; C -0.497 0.246 -3.050; N -0.782 -0.472 -1.814; C -1.704 -1.574 -2.055; C -1.273 -2.598 -3.097; H -2.375 0.023 -4.157; H -2.276 1.490 -3.175; H -1.351 1.359 -4.670; H 0.173 1.061 -2.801; H 0.057 -0.406 -3.738; H -1.858 -2.078 -1.107; H -2.685 -1.180 -2.354; H -2.019 -3.393 -3.145; H -0.317 -3.055 -2.837; H -1.186 -2.173 -4.098; C -0.245 4.282 -0.330; C -0.510 2.920 -0.962; N 0.463 1.872 -0.687; C 1.813 2.342 -0.969; C 2.041 2.981 -2.336; H 0.659 4.760 -0.708; H -0.153 4.220 0.755; H -1.084 4.946 -0.550; H -1.480 2.571 -0.629; H -0.595 3.068 -2.049; H 2.489 1.502 -0.867; H 2.116 3.074 -0.206; H 3.102 3.215 -2.445; H 1.768 2.311 -3.152; H 1.485 3.908 -2.472; C 2.435 2.167 2.707; C 1.010 1.831 2.287; N 0.782 0.472 1.814; C 1.191 -0.502 2.817; C 0.538 -0.372 4.187; H 2.772 1.585 3.567; H 3.141 2.010 1.891; H 2.484 3.221 2.989; H 0.348 2.045 3.136; H 0.709 2.504 1.492; H 0.976 -1.486 2.416; H 2.279 -0.459 2.955; H 0.788 0.564 4.689; H -0.548 -0.444 4.121; H 0.886 -1.186 4.826; C -4.166 -0.131 0.078; C -3.009 0.809 -0.236; N -1.831 0.678 0.613; C -2.161 1.106 1.968; C -2.468 2.587 2.144; H -4.587 0.033 1.071; H -4.969 0.032 -0.645; H -3.858 -1.172 0.008; H -2.700 0.654 -1.264; H -3.392 1.837 -0.187; H -3.027 0.540 2.337; H -1.333 0.840 2.615; H -2.659 2.792 3.200; H -1.627 3.203 1.829; H -3.350 2.906 1.587; C 3.672 -1.859 0.654; C 3.071 -0.556 0.144; N 1.831 -0.678 -0.613; C 2.098 -1.358 -1.875; C 2.959 -0.596 -2.875; H 4.570 -1.639 1.235; H 2.975 -2.388 1.302; H 3.966 -2.534 -0.151; H 3.833 -0.055 -0.468; H 2.887 0.099 0.988; H 1.147 -1.592 -2.339; H 2.587 -2.323 -1.682; H 2.506 0.358 -3.137; H 3.967 -0.404 -2.506; H 3.056 -1.186 -3.789"}}, {"species": "NH3", "name": "ammonia", "formula": "H3N", "smiles": "N", "spin": "singlet"}, {"species": "W(NH2)(NEt2)5", "name": "amidopentakis(diethylamido)tungsten", "formula": "C20H52N6W", "spin": "singlet", "starts_relaxed": {"by the learned potential": 92, "by DFT, until clearly higher": 2}, "in_PBE0-D3(BJ)": {"bonds_to_the_centre": [{"ligand": "NH2", "count": 1, "distances_Å": {"W–N": 2.014}, "bond_order": 0.86, "relaxed_force_constant_N_per_m": 285, "ligand's_intrinsic_charge_e": -0.33}, {"ligand": "NEt2", "count": 4, "distances_Å": {"W–N": 2.037}, "bond_order": 0.88, "relaxed_force_constant_N_per_m": 256, "ligand's_intrinsic_charge_e": -0.27}, {"ligand": "NEt2", "count": 1, "distances_Å": {"W–N": 2.017}, "bond_order": 0.85, "relaxed_force_constant_N_per_m": 275, "ligand's_intrinsic_charge_e": -0.27}], "angles_degrees": {"N–W–N": [85, 86, 89, 90, 91, 92, 94, 95, 171, 178, 179]}, "centre's_charge_e": {"intrinsic": 1.65, "Bader": 2.77}, "dipole_moment_D": 0.1, "highest_filled_level_eV": -5.35, "orbital_gap_eV": 4.11, "zero_point_energy_kJ_per_mol": 1909.0, "entropy_at_298_K_J_per_mol_K": 889, "strongest_harmonic_infrared_bands_[cm⁻¹,km/mol]": [[581, 220], [895, 299], [1046, 412], [3049, 335], [3121, 208]], "atoms_Å": "W 0.000 0.000 0.000; N 0.280 -0.516 -1.927; H -0.377 -1.022 -2.500; H 1.080 -0.244 -2.478; C -4.198 -1.033 0.512; C -3.072 -0.466 -0.343; N -1.750 -1.036 -0.113; C -1.810 -2.488 -0.182; C -2.237 -3.061 -1.527; H -3.952 -0.996 1.574; H -4.448 -2.064 0.258; H -5.096 -0.432 0.354; H -3.360 -0.579 -1.398; H -3.009 0.602 -0.162; H -2.497 -2.866 0.586; H -0.829 -2.875 0.063; H -2.234 -4.153 -1.478; H -1.551 -2.766 -2.323; H -3.243 -2.749 -1.815; C -2.428 3.530 0.369; C -1.050 2.906 0.190; N -0.998 1.673 -0.576; C -1.678 1.804 -1.860; C -1.068 2.795 -2.843; H -2.357 4.360 1.076; H -3.142 2.810 0.773; H -2.838 3.929 -0.560; H -0.390 3.659 -0.266; H -0.626 2.696 1.167; H -2.722 2.091 -1.693; H -1.704 0.825 -2.330; H -0.093 2.458 -3.196; H -1.722 2.888 -3.714; H -0.952 3.791 -2.413; C 1.534 -3.784 -0.561; C 1.943 -2.367 -0.182; N 0.994 -1.641 0.654; C 0.821 -2.279 1.950; C 2.096 -2.601 2.717; H 2.339 -4.253 -1.131; H 0.641 -3.781 -1.186; H 1.341 -4.412 0.311; H 2.919 -2.410 0.318; H 2.086 -1.797 -1.094; H 0.196 -1.627 2.550; H 0.250 -3.212 1.835; H 1.832 -2.947 3.718; H 2.732 -1.721 2.827; H 2.687 -3.389 2.247; C 2.658 3.300 -0.540; C 1.972 2.068 -1.113; N 1.785 0.960 -0.190; C 3.055 0.558 0.394; C 4.179 0.266 -0.593; H 2.689 4.081 -1.303; H 3.684 3.112 -0.222; H 2.105 3.692 0.315; H 0.996 2.354 -1.481; H 2.542 1.732 -1.993; H 3.401 1.335 1.090; H 2.880 -0.329 0.996; H 5.034 -0.149 -0.055; H 4.524 1.159 -1.116; H 3.868 -0.464 -1.342; C 1.095 2.312 3.050; C 0.798 0.833 2.859; N -0.274 0.539 1.924; C -1.575 0.669 2.554; C -1.980 -0.521 3.413; H 1.440 2.753 2.116; H 1.878 2.444 3.801; H 0.216 2.864 3.388; H 0.559 0.393 3.836; H 1.706 0.336 2.522; H -1.594 1.575 3.175; H -2.327 0.819 1.781; H -2.956 -0.343 3.871; H -1.268 -0.700 4.221; H -2.044 -1.424 2.806"}}, {"species": "HNEt2", "name": "diethylamine", "formula": "C4H11N", "smiles": "CCNCC", "spin": "singlet"}], "run_times": ["search over shapes, conformers and spins, with the learned potential OrbMol-v2, 4 runs (4 to 91 atoms): 11 to 5,287 s each on 4 vCPUs (AMD EPYC).", "PBE0-D3(BJ) relaxations and vibrations, in the DFT code, 2 runs (79 to 91 atoms): 196 to 204 s each on one H200.", "single points in four functionals, with PBE0's charges and bond orders, in the DFT code, 3 runs (79 to 95 atoms): 73 to 125 s each on one H200.", "PBE0-D3(BJ) relaxations and vibrations, in the DFT code, 2 runs (4 to 16 atoms): 7 to 40 s each on 4 vCPUs (AMD EPYC).", "single points in four functionals, with PBE0's charges and bond orders, in the DFT code, 2 runs (4 to 16 atoms): 15 to 66 s each on 4 vCPUs (AMD EPYC).", "PBE0 single points without and with spin–orbit coupling, in the DFT code, 3 runs (79 to 95 atoms): 88 to 164 s each on 32 vCPUs (AMD EPYC, Intel Xeon).", "PBE0 single points without and with spin–orbit coupling, in the DFT code, 2 runs (4 to 16 atoms): 3 to 6 s each on 4 vCPUs (AMD EPYC).", "search for the saddle point, with the learned potential OrbMol-v2 (95 atoms): 8,163 s on 4 vCPUs (Intel Xeon).", "PBE0-D3(BJ) saddle search and vibrations, in the DFT code (95 atoms): 121 s on one H200."]}